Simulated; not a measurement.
{"formula": "Sn4SbTe2S", "space_group": "P2/m", "property": "Bader charges", "method": {"name": "r²SCAN+rVV10, with Bader's analysis of the density", "program": "our DFT code", "known_error": "In our tests on over 100 crystals, our DFT code's and VASP's mean charges of an element differed by 0.01 e in the median, and by about 0.3 e at most, in perchlorates, where our DFT code's match a calculation with all the electrons."}, "notes": ["Sites are numbered by element in the order of the structure's list, and are given only where an element's atoms differ by 0.05 e or more.", "A Bader charge is not an oxidation state: in a salt it's usually smaller, and in an alloy it also counts how the atoms share the space.", "Our own script averages the atoms' charges, and gives any maximum of the density on a bond between two like atoms of a non-metal or metalloid to those atoms.", "Electrons between the atoms, as in an electride, count as an atom's unless the density has a maximum there.", "The values leave out spin–orbit coupling."], "structure": {"cell": {"a": 7.465, "b": 4.309, "c": 7.567, "beta": 109.56}, "sites": [["Sn", "2m", 0.2651, 0, 0.7713], ["Sn", "2n", 0.2502, 0.5, 0.2337], ["Sb", "1a", 0, 0, 0], ["Te", "1f", 0, 0.5, 0.5], ["Te", "1g", 0.5, 0, 0.5], ["S", "1e", 0.5, 0.5, 0]], "relaxed_in": "r²SCAN+rVV10", "starting_structure": "a calculated one from the Alexandria database"}, "values": {"mean_charges_e": {"Sn": 0.7, "Sb": -0.5, "Te": -0.64, "S": -1.01}, "charges_of_unlike_sites_e": {"Sn1": 0.76, "Sn2": 0.64, "Te1": -0.7, "Te2": -0.57}, "mean_basin_volumes_Å3": {"Sn": 24.6, "Sb": 32.2, "Te": 35.8, "S": 27.3}}, "ground_state": {"method": "r²SCAN+rVV10", "program": "our DFT code", "energy_above_hull_meV_per_atom": 68, "magnetic_order": "none"}, "run_times": {"this_property": ["Our DFT code, r²SCAN+rVV10 single point with Bader charges (8 atoms, 384 k-points): 17 s on 16 vCPUs (AMD EPYC)."]}}